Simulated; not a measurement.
{"formula": "Sr2MgSbAs", "space_group": "Cmc2_1", "property": "effective masses", "method": {"name": "r²SCAN+rVV10 without spin–orbit coupling or phonons, as the bare bands' conductivity masses, averaged over each edge's carriers at 300 K", "program": "The DFT code and BoltzTraP2 26.3.1", "known_error": "In our tests against HSE06 with spin–orbit coupling, r²SCAN's mean masses were 8% off for the electrons of 12 semiconductors and 13% off for the holes of nine, which were mostly too light."}, "notes": ["A carrier's mass is the harmonic mean over directions.", "The distance to the next band is the least at one k-point, among the states within 0.1 eV of the edge.", "Spin–orbit coupling on its heavy atoms can change the masses markedly.", "Coordinates of k are in the reciprocal axes of the conventional cell.", "The remaining notes are on the crystal's structure and ground state.", "The gap in r²SCAN+rVV10 is typically 20 to 30% too narrow, by our tests."], "structure": {"cell": {"a": 4.555, "b": 17.025, "c": 8.041}, "sites": [["Sr", "4a", 0, 0.0393, 0], ["Sr", "4a", 0, 0.2129, 0.3603], ["Mg", "4a", 0, 0.403, 0.1572], ["Sb", "4a", 0, 0.4332, 0.7966], ["As", "4a", 0, 0.1697, 0.7377]], "relaxed_in": "r²SCAN+rVV10", "starting_structure": "a calculated one from the Open Quantum Materials Database"}, "values": {"electron_mass_mₑ": 0.36, "electron_masses_by_direction_mₑ": {"along a": 0.16, "along c": 0.77, "along b": 1.2}, "electron_density_of_states_mass_mₑ": 0.5, "effective_density_of_conduction_states_at_300_K_per_cm3": 9e+18, "conduction_bottom_at": "zone-boundary point k = (0, 1, 0)", "distance_to_the_next_conduction_band_eV": 0.49, "hole_mass_mₑ": 0.64, "hole_masses_by_direction_mₑ": {"along a": 0.28, "along c": 1.8, "along b": 1.8}, "hole_density_of_states_mass_mₑ": 0.86, "effective_density_of_valence_states_at_300_K_per_cm3": 2e+19, "valence_top_at": "Γ", "distance_to_the_next_valence_band_eV": 0.15}, "ground_state": {"method": "r²SCAN+rVV10", "program": "dft", "energy_above_hull_meV_per_atom": 5, "magnetic_order": "none"}, "run_times": {"this_property": ["r²SCAN+rVV10 single point with band energies (10 atoms, 45 k-points, bands at 40 k-points): 22 s on 4 vCPUs (AMD EPYC).", "r²SCAN+rVV10 single point with band energies, 5 runs (10 atoms, 45 k-points): from 18 s (bands at 123 k-points) to 30 s (bands at 217 k-points) on 16 vCPUs (AMD EPYC), summing to 1.8 min.", "BoltzTraP2, band interpolation and Boltzmann transport (10 atoms, 6 bands, 597 irreducible k-points): 18 s on 4 vCPUs (AMD EPYC).", "Together these used 32 vCPU-minutes."]}}